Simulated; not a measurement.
{"formula": "Cd", "space_group": "P6_3/mmc", "property": "orbital make-up of the electronic states", "method": {"name": "r²SCAN, with Löwdin's projections of the states", "program": "our DFT code", "known_error": "In our tests on 61 crystals, our DFT code and VASP agreed within 0.05 eV on a centre and 1 point on a share nine times in ten, but another choice of orbitals often changes a share by 10 to 60% of itself, and typically moves a centre by 0.1 eV, or by 0.3 for an early metal's d and 0.7 for a metal's p."}, "notes": ["Our DFT code projects the states on free atoms' orbitals, made orthogonal by Löwdin's method, and our own script averages over energy, so counts and shares are approximate.", "A shell's centre is the mean energy of the middle 80% of its filled states, over all its element's atoms, and its marks are the means around their 10% and 90% points. Its count includes its share of the bonds, so a formally empty shell has one too.", "In our tests against measurement (in arXiv:1505.05245 and arXiv:2007.11150), r²SCAN put the d states of Zn and Cd 1.6 to 3.2 eV too high.", "Energies are from the Fermi level, and states are counted down to −17 eV. A shell may have gaps between its marks, so its centre is a mean and needn't be a level. Weight in a distant band can pull a mark far out, and the centre too.", "Densities of states are of both spins, and are converged to about 5%, except beside narrow peaks and in dips. Those at the Fermi level are averaged over about 0.1 eV, so beside a steep edge they take in its tail."], "caution": "Some of these results are doubtful; see the notes after them.", "structure": {"cell": {"a": 2.956, "c": 5.846}, "sites": [["Cd", "2c", "1/3", "2/3", 0.25]], "relaxed_in": "r²SCAN", "starting_structure": "a measured one from the Crystallography Open Database"}, "values": {"filled_shells": {"Cd 4d": {"electrons_per_atom": 10.0, "centre_eV": -9.46, "lower_mark_eV": -10.1, "upper_mark_eV": -8.9}}, "states_at_the_fermi_level_per_eV_per_atom": 0.23, "mean_states_per_eV_per_atom_in_ranges_from_the_fermi_level": {"−1.5 to 0 eV": 0.31, "−0.3 to 0 eV": 0.24, "0 to 0.3 eV": 0.21, "0 to 1.5 eV": 0.31}, "shares_at_the_fermi_level_percent": {"Cd 4d": 1, "the rest": 99}, "states_at_the_fermi_level_per_eV_per_atom_of_its_element": {"Cd 4d": 0.003}}, "ground_state": {"method": "r²SCAN", "program": "our DFT code", "energy_above_hull_meV_per_atom": 0, "magnetic_order": "none"}, "notes_on_the_results": {"notes": ["Within 1.5 eV of the Fermi level the density of states, per eV and atom and averaged over about 0.1 eV, is highest (0.42) at the upper end of that range. Within 1.5 eV of the Fermi level it is lowest (0.20) at +0.30 eV.", "The rest of the states lies in shells that aren't named, such as most elements' outer s, or in no orbital, as between the atoms. At the Fermi level it is so large that the named shells are a poor description. Most metals' empty p shells aren't projected on, so their neighbours' counts and shares take in part of that weight."]}, "run_times": {"this_property": ["Our DFT code, r²SCAN single point with density of states (2 atoms, 1,176 k-points, 6,875-point k-mesh for the density of states): 6 s on 4 vCPUs (AMD EPYC)."]}}